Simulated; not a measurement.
{"material": "amorphous Ga₀.₆Zr₀.₄O₁.₇ on GaN", "family": "amorphous insulators on GaN and silicon carbide", "design": {"channel": "GaN", "host": "Ga", "guest": "Zr", "share": 0.4, "nitrogen": 0}, "what": "one cell of amorphous Ga₀.₆Zr₀.₄O₁.₇", "formula": "Ga24Zr16O68", "method": "Quenched from the melt with the learned potential PET-MAD, which also gave the vibrations, and relaxed with its cell in r²SCAN (our DFT code). The gap with vibrations is from one snapshot, so its difference from the gap at rest is noisy. A gap is at Γ. It passes over one filled level for every 20 anions, and up to as many empty ones that are spread over fewer than ten atoms. The optical permittivity is from r²SCAN in VASP.", "check_against_measurements": {"summary": "Barriers for holes were compared with 18 photoemission values from three groups, mostly of simple oxides on GaN. A change of insulator within one group's values was 0.63 eV off, against 1.03 eV for predicting no change, but among the metal oxides alone it was hardly better than predicting no change. Barriers for electrons failed the same check (1.6 eV off, no better than no change), and oxynitrides, the interface's own dipole and the other properties are unchecked.", "properties": {"barrier for holes": {"bar": "missed, with an error in a change of 0.63 eV, where 0.5 was allowed and predicting no change gives 1.03", "least_change_taken_as_resolved": "0.65 eV"}}, "failed": {"barrier for electrons": "an error in a change of 1.63 eV, against a bar of 0.50 and 1.60 for predicting no change"}}, "known_limit": "Against 12 measured cases on GaN and SiC, ten of this method's conduction edges were within about 0.8 eV, as often high as low. MgO's was about 3 eV too low, and that of an oxide of Al and Ti 1.5 eV too high. So a change in the barrier for electrons between insulators was no better than predicting none.", "caveats": ["By our own rule, a cell is partly crystallised if its cations' strongest Bragg peak is over half a perfect crystal's. Glassy ones have 0.15 to 0.4 of it, and some lie between.", "The hybrid's gaps of these glasses can miss those of real films by about 2 eV either way. Silica's is 9.9 eV against a measured 8.9 (Afanas'ev and Stesmans, 2000), and MgO's barriers on GaN are 2.3 eV for holes and 0.1 for electrons, against a measured 1.2 and 2.8 (Supardan and colleagues, 2019)."], "quench_ps": 14.7, "partly_crystallised": false, "density_g_cm3": 5.228, "optical_permittivity_zz": 4.002, "gap_ev": {"r2scan": 3.732, "hse06": 4.844, "dielectric_dependent_pbe0": 5.587, "dielectric_dependent_pbe0_with_vibrations": 5.158}, "cations": {"Ga": {"anions_around": 4.625, "median_bond_angstrom": 1.9}, "Zr": {"anions_around": 6.062, "median_bond_angstrom": 2.113}}, "largest_force_left_ev_angstrom": 0.042, "structure_from_learned_potential": {"lattice_angstrom": [[11.054, 0.0, 0.0], [0.0, 11.054, 0.0], [0.0, 0.0, 11.054]], "sites_fractional": [["Zr", 0.5614, 0.7721, 0.4506], ["Ga", 0.7453, 0.84, 0.9522], ["Zr", 0.9745, 0.7779, 0.8201], ["O", 0.0485, 0.4073, 0.3588], ["Ga", 0.188, 0.801, 0.4121], ["O", 0.895, 0.2731, 0.4794], ["Ga", 0.9104, 0.2983, 0.3053], ["Zr", 0.4421, 0.1985, 0.0276], ["O", 0.5743, 0.1442, 0.409], ["O", 0.9992, 0.1542, 0.2474], ["O", 0.1551, 0.3996, 0.8485], ["Zr", 0.512, 0.2777, 0.5244], ["O", 0.4991, 0.7703, 0.6341], ["O", 0.3434, 0.8369, 0.808], ["O", 0.1583, 0.3305, 0.5572], ["O", 0.1371, 0.0739, 0.0561], ["Zr", 0.2404, 0.2147, 0.6917], ["O", 0.7096, 0.8213, 0.1125], ["Ga", 0.3255, 0.8748, 0.1776], ["Zr", 0.9301, 0.5817, 0.3343], ["Ga", 0.1558, 0.2068, 0.1624], ["Ga", 0.9702, 0.0606, 0.0945], ["O", 0.9221, 0.9164, 0.1349], ["O", 0.4896, 0.86, 0.1726], ["Zr", 0.7629, 0.4544, 0.7499], ["O", 0.2651, 0.7972, 0.5594], ["O", 0.3424, 0.2328, 0.8476], ["Ga", 0.0287, 0.054, 0.3885], ["Ga", 0.1894, 0.6061, 0.1948], ["O", 0.3854, 0.3363, 0.6491], ["O", 0.5608, 0.148, 0.1652], ["O", 0.4691, 0.6378, 0.0505], ["O", 0.6801, 0.0028, 0.9467], ["O", 0.8189, 0.2189, 0.7976], ["O", 0.6943, 0.5807, 0.0888], ["Zr", 0.8672, 0.5567, 0.0627], ["O", 0.787, 0.0572, 0.5715], ["Ga", 0.5308, 0.9574, 0.8746], ["O", 0.9768, 0.8158, 0.6238], ["Ga", 0.5589, 0.4912, 0.032], ["Zr", 0.9851, 0.2936, 0.8946], ["O", 0.1541, 0.6865, 0.8533], ["O", 0.7107, 0.8118, 0.5525], ["O", 0.9366, 0.3684, 0.6937], ["O", 0.5449, 0.397, 0.1781], ["Zr", 0.4647, 0.4938, 0.3259], ["Ga", 0.8528, 0.8983, 0.5512], ["O", 0.238, 0.5613, 0.0423], ["O", 0.6035, 0.3861, 0.4033], ["O", 0.0819, 0.3253, 0.0571], ["O", 0.5581, 0.6576, 0.2991], ["Ga", 0.5849, 0.7192, 0.1434], ["O", 0.2628, 0.8326, 0.0313], ["O", 0.0565, 0.9257, 0.8746], ["O", 0.3837, 0.3477, 0.4145], ["O", 0.3602, 0.0307, 0.2421], ["O", 0.2739, 0.4986, 0.2935], ["O", 0.6698, 0.9381, 0.3283], ["O", 0.8752, 0.4444, 0.921], ["O", 0.5897, 0.7962, 0.8751], ["O", 0.9652, 0.6031, 0.7408], ["Ga", 0.1177, 0.5423, 0.7787], ["O", 0.915, 0.5379, 0.5148], ["O", 0.419, 0.4022, 0.9742], ["Ga", 0.2946, 0.0797, 0.3871], ["Ga", 0.24, 0.3978, 0.0029], ["Ga", 0.5323, 0.0043, 0.2522], ["O", 0.2991, 0.2757, 0.1114], ["O", 0.1686, 0.962, 0.3718], ["O", 0.064, 0.6942, 0.4178], ["O", 0.6286, 0.4633, 0.8788], ["O", 0.6223, 0.3473, 0.6667], ["O", 0.2557, 0.7497, 0.2659], ["Ga", 0.6228, 0.2724, 0.2698], ["Zr", 0.4813, 0.3674, 0.8024], ["Ga", 0.7334, 0.1542, 0.9218], ["Zr", 0.2247, 0.9699, 0.904], ["O", 0.7715, 0.1975, 0.2908], ["O", 0.5834, 0.2326, 0.9147], ["O", 0.1707, 0.576, 0.6195], ["O", 0.8817, 0.1746, 0.0114], ["O", 0.8775, 0.7121, 0.9652], ["O", 0.0455, 0.0869, 0.5487], ["O", 0.4088, 0.0275, 0.9702], ["O", 0.3504, 0.1208, 0.5389], ["O", 0.023, 0.6084, 0.1733], ["Ga", 0.0183, 0.6572, 0.5799], ["Ga", 0.0034, 0.3952, 0.5353], ["Ga", 0.214, 0.3631, 0.3942], ["Zr", 0.3482, 0.645, 0.6268], ["O", 0.3869, 0.5654, 0.7879], ["O", 0.2022, 0.2065, 0.3282], ["O", 0.4472, 0.5992, 0.4857], ["O", 0.708, 0.6067, 0.6964], ["O", 0.4501, 0.9083, 0.4456], ["O", 0.2543, 0.0332, 0.7313], ["Ga", 0.6603, 0.7635, 0.7177], ["Ga", 0.7351, 0.0776, 0.4095], ["O", 0.0669, 0.1857, 0.7704], ["O", 0.5229, 0.0126, 0.719], ["Ga", 0.8113, 0.865, 0.2441], ["Zr", 0.9184, 0.1778, 0.6388], ["Zr", 0.3869, 0.9408, 0.633], ["Zr", 0.3323, 0.6888, 0.9263], ["O", 0.8894, 0.9558, 0.389], ["O", 0.8175, 0.7132, 0.3116], ["O", 0.8016, 0.8471, 0.787], ["O", 0.8529, 0.441, 0.2289]]}, "structure_after_r2scan": {"lattice_angstrom": [[10.78, 0.148, -0.129], [0.148, 11.092, 0.045], [-0.129, 0.045, 11.216]], "sites_fractional": [["Zr", 0.5549, 0.7708, 0.4526], ["Ga", 0.7446, 0.834, 0.9557], ["Zr", 0.9705, 0.7772, 0.8182], ["O", 0.0498, 0.4067, 0.3624], ["Ga", 0.1886, 0.7989, 0.4127], ["O", 0.8947, 0.2749, 0.4789], ["Ga", 0.9109, 0.2983, 0.3089], ["Zr", 0.4454, 0.2043, 0.0105], ["O", 0.5723, 0.1634, 0.4101], ["O", 0.0068, 0.1552, 0.2561], ["O", 0.1514, 0.3999, 0.857], ["Zr", 0.5308, 0.3023, 0.5223], ["O", 0.4894, 0.7615, 0.6356], ["O", 0.3502, 0.8426, 0.8267], ["O", 0.1613, 0.3235, 0.5551], ["O", 0.1363, 0.077, 0.0583], ["Zr", 0.2499, 0.2097, 0.6846], ["O", 0.7221, 0.8148, 0.1171], ["Ga", 0.3223, 0.8701, 0.1731], ["Zr", 0.9227, 0.5819, 0.3365], ["Ga", 0.1643, 0.2063, 0.1662], ["Ga", 0.9703, 0.0603, 0.1089], ["O", 0.9391, 0.9155, 0.1605], ["O", 0.4888, 0.8593, 0.134], ["Zr", 0.7719, 0.4761, 0.7508], ["O", 0.2564, 0.7887, 0.5666], ["O", 0.3586, 0.2348, 0.8342], ["Ga", 0.03, 0.0509, 0.3948], ["Ga", 0.1856, 0.6127, 0.1919], ["O", 0.3946, 0.3449, 0.6428], ["O", 0.5611, 0.1522, 0.1552], ["O", 0.4643, 0.6315, 0.056], ["O", 0.6709, 0.9964, 0.9555], ["O", 0.8332, 0.1934, 0.8012], ["O", 0.6979, 0.5789, 0.0894], ["Zr", 0.8741, 0.5477, 0.0615], ["O", 0.7817, 0.0648, 0.5687], ["Ga", 0.5149, 0.9403, 0.884], ["O", 0.9709, 0.8129, 0.6264], ["Ga", 0.5613, 0.4891, 0.0293], ["Zr", 0.9874, 0.2831, 0.8973], ["O", 0.156, 0.6869, 0.839], ["O", 0.6996, 0.8258, 0.5543], ["O", 0.9325, 0.3648, 0.6923], ["O", 0.5441, 0.4003, 0.1762], ["Zr", 0.4633, 0.5039, 0.3164], ["Ga", 0.8464, 0.9045, 0.5541], ["O", 0.2253, 0.5676, 0.0395], ["O", 0.6125, 0.4025, 0.3963], ["O", 0.0778, 0.3269, 0.064], ["O", 0.549, 0.6714, 0.2944], ["Ga", 0.5901, 0.7161, 0.1395], ["O", 0.2496, 0.8289, 0.0315], ["O", 0.045, 0.9259, 0.8758], ["O", 0.3892, 0.3637, 0.4156], ["O", 0.366, 0.018, 0.2399], ["O", 0.2712, 0.4979, 0.2833], ["O", 0.6617, 0.946, 0.3182], ["O", 0.8801, 0.4391, 0.9197], ["O", 0.5906, 0.7833, 0.8847], ["O", 0.9547, 0.5993, 0.7408], ["Ga", 0.1134, 0.5378, 0.7789], ["O", 0.9115, 0.5382, 0.5144], ["O", 0.4181, 0.4051, 0.9675], ["Ga", 0.3149, 0.0651, 0.3897], ["Ga", 0.2353, 0.4039, 0.009], ["Ga", 0.5389, 0.9982, 0.209], ["O", 0.3035, 0.2749, 0.1029], ["O", 0.174, 0.9606, 0.3761], ["O", 0.0628, 0.6928, 0.4186], ["O", 0.6312, 0.4766, 0.8767], ["O", 0.637, 0.363, 0.6673], ["O", 0.2571, 0.7494, 0.2669], ["Ga", 0.6172, 0.2732, 0.2678], ["Zr", 0.4875, 0.3773, 0.7979], ["Ga", 0.7361, 0.1414, 0.9208], ["Zr", 0.2155, 0.9727, 0.9097], ["O", 0.7713, 0.1984, 0.2891], ["O", 0.5961, 0.2419, 0.9116], ["O", 0.1637, 0.566, 0.6207], ["O", 0.88, 0.1695, 0.0182], ["O", 0.8798, 0.7048, 0.9616], ["O", 0.0459, 0.0807, 0.5532], ["O", 0.4008, 0.0334, 0.9715], ["O", 0.347, 0.1104, 0.5468], ["O", 0.0149, 0.6144, 0.1784], ["Ga", 0.0138, 0.6571, 0.5783], ["Ga", 0.0033, 0.3943, 0.5369], ["Ga", 0.2179, 0.3583, 0.3933], ["Zr", 0.3459, 0.632, 0.621], ["O", 0.3874, 0.5666, 0.7857], ["O", 0.2265, 0.2036, 0.3256], ["O", 0.4468, 0.6028, 0.4782], ["O", 0.7034, 0.6222, 0.6901], ["O", 0.4337, 0.9053, 0.4502], ["O", 0.2551, 0.0305, 0.7396], ["Ga", 0.65, 0.7776, 0.7198], ["Ga", 0.7283, 0.0798, 0.4055], ["O", 0.0783, 0.1879, 0.7712], ["O", 0.53, 0.9807, 0.7253], ["Ga", 0.8145, 0.8641, 0.2527], ["Zr", 0.919, 0.1782, 0.6393], ["Zr", 0.3795, 0.9338, 0.6387], ["Zr", 0.3315, 0.6878, 0.9262], ["O", 0.8858, 0.9571, 0.395], ["O", 0.8063, 0.7175, 0.3304], ["O", 0.7956, 0.8524, 0.7903], ["O", 0.8536, 0.4416, 0.2289]]}, "run_times": ["r²SCAN and HSE06 on the channel's crystal in our DFT code (4 atoms): 11 s on 16 vCPUs (Intel Xeon).", "melt, quench and vibrations of the glass with PET-MAD, 6 runs (108 atoms): 845 to 2,530 s each on 4 vCPUs (AMD EPYC, Intel Xeon).", "r²SCAN relaxation of the glass in our DFT code, 6 runs (108 atoms): 100 to 278 s each on 16 vCPUs (AMD EPYC, Intel Xeon).", "levels of the glass in our DFT code, once with HSE06 and twice with dielectric-dependent PBE0, 6 runs (108 atoms): 224 to 487 s each on 16 vCPUs (AMD EPYC, Intel Xeon).", "melt and quench of the insulator on the channel with PET-MAD, 10 runs (293 atoms): 743 to 3,236 s each on 16 vCPUs (AMD EPYC, Intel Xeon).", "r²SCAN relaxation of the stack in our DFT code, 10 runs (383 atoms): 371 to 941 s each on 16 vCPUs (AMD EPYC, Intel Xeon)."]}